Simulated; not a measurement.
{"formula": "SbBO3", "space_group": "Cc", "property": "phonon spectrum", "method": {"name": "harmonic phonons by finite displacements in r²SCAN+rVV10", "program": "The DFT code for the forces and phonopy 4.13 for the interpolation, with our own scripts for the force constants and sums", "known_error": "In our tests of r²SCAN on insulators without moments, the highest optical frequency at Γ, without any longitudinal shift, was typically 1.3% from the measured one (91 crystals) and the entropy at 298 K 1.2% (62), with nine in ten within about 6 and 4%, but one soft polar mode was 30% too low."}, "notes": ["The force constants are from frozen waves at 6 distinct wavevectors, on a superlattice that is at least 9 Å across.", "The LO–TO splitting is from Born charges and ε∞ found by perturbation theory with r²SCAN.", "The optical frequencies at Γ are without the shift of the longitudinal modes.", "The sums over the modes are given whether or not the crystal survives to each temperature, and leave out anharmonicity and thermal expansion.", "An instability between the calculated wavevectors could be missed, as could a weak one to a uniform strain.", "The Debye temperature is that of a Debye spectrum with the same mean frequency, and can lie far from the usual one, which rests on the sound waves.", "The dispersion's lines are in the reciprocal axes of the conventional cell, and run from Γ up to the wave that doubles the primitive cell. A point with * is interpolated, which is least sure for the lowest branches, and can make a real mode imaginary. At ζ = 0 the longitudinal modes have their shift for that direction. On a superlattice under 10 Å across, a low mode with * can be off by half or more, as one was in our test of HfVGe. Here the interpolation may well make the lowest modes too soft.", "Wavevectors q are in the reciprocal axes of the conventional cell. After ≡ comes the shortest equivalent one.", "The values leave out spin–orbit coupling.", "The remaining notes are on the crystal's structure and ground state.", "The gap in r²SCAN+rVV10 is typically 20 to 30% too narrow, by our tests."], "caution": "Some of these results are doubtful; see the notes after them.", "structure": {"cell": {"a": 4.904, "b": 8.783, "c": 6.389, "beta": 96.12}, "sites": [["Sb", "4a", 0, 0.1587, 0], ["B", "4a", 0.0065, 0.473, 0.8324], ["O", "4a", 0.0665, 0.3219, 0.7949], ["O", "4a", 0.1972, 0.4188, 0.2935], ["O", "4a", 0.2555, 0.0073, 0.894]], "relaxed_in": "r²SCAN+rVV10", "starting_structure": "a calculated one from the Alexandria database"}, "values": {"has_imaginary_modes": false, "highest_frequency_cm-1": 1410, "optical_frequencies_at_gamma_cm-1": [71, 82, 103, 122, 133, 154, 156, 167, 202, 315, 316, 354, 413, 425, 429, 570, 583, 625, 638, 678, 738, 991, 993, 1183, 1195, 1244, 1250], "highest_longitudinal_frequency_at_gamma_cm-1": 1409, "frequencies_at_zone_boundary_cm-1": {"q = (0, 0, 1/2)": [48, 48, 60, 60, 76, 76, 125, 125, 158, 158, 192, 192, 317, 317, 412, 412, 422, 422, 578, 578, 630, 630, 732, 732, 996, 996, 1190, 1190, 1249, 1249], "q = (1, 0, 0) ≡ (0, 1, 0)": [48, 64, 75, 81, 101, 103, 122, 131, 181, 208, 241, 241, 290, 301, 353, 362, 439, 447, 580, 596, 636, 654, 690, 732, 977, 996, 1239, 1243, 1257, 1317], "q = (1/2, 1/2, 0)": [51, 67, 70, 84, 97, 115, 145, 150, 172, 201, 224, 248, 291, 303, 354, 382, 402, 457, 572, 598, 638, 653, 682, 737, 973, 995, 1198, 1199, 1303, 1368], "q = (1/2, 1/2, 1/2)": [54, 64, 77, 85, 104, 113, 142, 154, 168, 200, 227, 243, 292, 302, 341, 384, 405, 455, 573, 595, 635, 655, 705, 721, 979, 988, 1198, 1200, 1317, 1347], "q = (1, 0, 1/2) ≡ (0, 1, 1/2)": [60, 60, 67, 67, 103, 103, 130, 130, 194, 194, 241, 241, 296, 296, 352, 352, 444, 444, 588, 588, 649, 649, 710, 710, 986, 986, 1242, 1242, 1283, 1283]}, "dispersion_cm-1": {"(ζ, 0, 0)": {"ζ = 0": [0, 0, 0, 73, 82, 103, 126, 133, 154, 158, 177, 202, 315, 344, 359, 413, 429, 459, 579, 583, 625, 638, 682, 738, 991, 993, 1183, 1195, 1244, 1404], "ζ = 1/2*": [56, 60, 86, 97, 97, 112, 138, 151, 184, 187, 223, 233, 293, 311, 359, 370, 428, 439, 581, 588, 642, 649, 682, 736, 974, 994, 1200, 1211, 1301, 1359], "ζ = 1": [48, 64, 75, 81, 101, 103, 122, 131, 181, 208, 241, 241, 290, 301, 353, 362, 439, 447, 580, 596, 636, 654, 690, 732, 977, 996, 1239, 1243, 1257, 1317]}, "(0, ζ, 0)": {"ζ = 0": [0, 0, 0, 71, 82, 103, 122, 134, 156, 157, 167, 203, 316, 353, 354, 425, 425, 454, 570, 584, 638, 639, 678, 741, 991, 993, 1183, 1244, 1250, 1345], "ζ = 1/2*": [5, 39, 83, 86, 101, 107, 120, 131, 156, 180, 197, 221, 304, 332, 358, 384, 443, 446, 580, 584, 637, 649, 682, 737, 982, 995, 1218, 1243, 1247, 1333], "ζ = 1": [48, 64, 75, 81, 101, 103, 122, 131, 181, 208, 241, 241, 290, 301, 353, 362, 439, 447, 580, 596, 636, 654, 690, 732, 977, 996, 1239, 1243, 1257, 1317]}, "(0, 0, ζ)": {"ζ = 0": [0, 0, 0, 72, 82, 103, 123, 133, 154, 156, 184, 202, 315, 317, 401, 413, 426, 429, 570, 583, 625, 638, 727, 738, 991, 1000, 1184, 1195, 1244, 1255], "ζ = 1/4*": [27, 31, 41, 67, 76, 96, 124, 130, 156, 157, 186, 199, 316, 318, 405, 414, 424, 426, 573, 582, 626, 636, 728, 736, 992, 999, 1186, 1194, 1246, 1253], "ζ = 1/2": [48, 48, 60, 60, 76, 76, 125, 125, 158, 158, 192, 192, 317, 317, 412, 412, 422, 422, 578, 578, 630, 630, 732, 732, 996, 996, 1190, 1190, 1249, 1249]}}, "density_of_states": {"bin_width_cm-1": 100, "percent_of_modes": [15, 18, 8, 11, 7, 7, 9, 5, 0, 7, 0, 2, 8, 4, 0]}, "mean_frequency_cm-1": 488, "mean_frequency_by_element_cm-1": {"Sb": 155, "B": 879, "O": 470}, "debye_temperature_of_the_mean_frequency_K": 937, "widest_gap_cm-1": 232, "branch_groups": [{"branches": 12, "range_cm-1": [0, 248], "kinetic_energy_percent": {"O": 55, "Sb": 41}}, {"branches": 6, "range_cm-1": [290, 462], "kinetic_energy_percent": {"O": 75, "Sb": 16}}, {"branches": 2, "range_cm-1": [570, 598], "kinetic_energy_percent": {"O": 82, "B": 13}}, {"branches": 2, "range_cm-1": [625, 661], "kinetic_energy_percent": {"O": 68, "B": 29}}, {"branches": 2, "range_cm-1": [678, 741], "kinetic_energy_percent": {"B": 58, "O": 41}}, {"branches": 2, "range_cm-1": [973, 1000], "kinetic_energy_percent": {"O": 98}}, {"branches": 4, "range_cm-1": [1183, 1410], "kinetic_energy_percent": {"B": 72, "O": 28}}], "zero_point_energy_meV_per_atom": 90.8, "vibrational_free_energy_meV_per_atom": {"50 K": 90, "100 K": 88, "200 K": 77, "298 K": 59, "600 K": -26, "1000 K": -190}, "vibrational_entropy_J_per_K_mol_atoms": {"50 K": 2.5, "100 K": 6.8, "200 K": 14.2, "298 K": 20.1, "600 K": 33.4, "1000 K": 44.9}, "isochoric_heat_capacity_J_per_K_mol_atoms": {"50 K": 4.2, "100 K": 8.2, "200 K": 13.2, "298 K": 16.4, "600 K": 21.3, "1000 K": 23.4}, "isochoric_specific_heat_at_298_K_J_per_g_K": 0.455, "mean_on_site_force_constant_N_per_m": {"Sb": 314, "B": 593, "O": 317}, "rms_displacement_along_one_axis_at_298_K_Å": null, "rms_displacement_along_one_axis_at_0_K_Å": null, "rms_displacement_by_axis_at_298_K_Å": null}, "ground_state": {"method": "r²SCAN+rVV10", "program": "dft", "energy_above_hull_meV_per_atom": 93, "magnetic_order": "none"}, "notes_on_the_results": {"notes": ["No mode is imaginary at the wavevectors that were calculated. Between them the interpolation dips to 16i cm⁻¹ in a few modes, which is probably its own error. Calculated directly at q = (0, 1/3, 0), where it gave 15i, the lowest mode is 28 cm⁻¹.", "The zone's boundary is listed only where a wave doubles the cell. The softest mode there has 62% of its kinetic energy on Sb and 31% on O, and moves the atoms mostly along b.", "The displacements are unsettled and may be far off, and the sums at 50 to 200 K are less sure than the rest, since they rest on the longest waves, which the interpolation makes too soft.", "The remaining notes are on the crystal's structure and ground state.", "Another structure of this formula, one built by analogy with a form of BiBO₃, in space group P2_1/c, lies 59 meV per atom below the crystal."]}, "run_times": {"this_property": ["r²SCAN+rVV10 single point, 32 runs (10 atoms): from 13 s to 24 s (both of those: 96 k-points) on 4 vCPUs (AMD EPYC), summing to 8.6 min.", "r²SCAN+rVV10 single point, 122 runs: from 6 s (20 atoms, 48 k-points) to 22 s (60 atoms, 15 k-points) on 16 vCPUs (AMD EPYC), summing to 19 min.", "r²SCAN DFPT permittivity and Born charges with their ground state (10 atoms, 75 k-points, further k-points of its own for the field's response): 9 s on 16 vCPUs (AMD EPYC).", "phonopy, phonon spectrum and thermal properties from given force constants (10 atoms): 5 s on 4 vCPUs (AMD EPYC).", "phonopy, phonon density of states from given force constants (10 atoms): 4 s on 4 vCPUs (AMD EPYC).", "phonopy, phonon dispersion from given force constants (10 atoms): 2 s on 4 vCPUs (AMD EPYC).", "Together these used 5.8 vCPU-hours."]}}